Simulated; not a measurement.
{"formula": "PuBr2Cl2", "space_group": "Cmmm", "property": "electric field gradients and quadrupole couplings", "method": {"name": "r²SCAN+rVV10", "program": "dft", "known_error": "In our tests on 74 crystals, none a known magnet or with a U, 83 quadrupole couplings lay typically 10% from the measured ones, but small ones can be far off, and in four salts with nearly degenerate d orbitals Fe's Mössbauer splittings were mostly 1.6 to 3 times too large."}, "notes": ["The gradients are for atoms at rest. Vzz is the tensor's principal value of largest size. A coupling is the size of eQVzz/h, for the isotope's tabulated quadrupole moment Q (Stone, IAEA, INDC(NDS)-0833, 2021).", "Spin–orbit coupling is left out, which can move the gradients at and beside Pu. In our tests it moved some heavy elements' by next to nothing, and Bi's in Bi₂Se₃ by over half.", "The gradients are those of the magnetic state, whose order, uneven filling of the orbitals or slight distortion can give a site a gradient or an asymmetry that the structure's symmetry forbids. Where it makes a site's atoms differ, the largest is given. An NQR line leaves out the hyperfine field of that order, which would split it.", "The remaining notes are on the crystal's structure and ground state.", "A partly filled 5f shell has several states in r²SCAN, and a calculation can end in one that is up to 0.1 eV per atom above the lowest, with another gap and another ranking of the magnetic orders.", "r²SCAN puts the filled 5f levels of plutonium too high and the empty ones too low, so the real gap may be much wider than r²SCAN's, as it was by 1.5 to 2 eV in our tests of three dioxides.", "With spin–orbit coupling a gap in r²SCAN+rVV10 is usually too narrow, so it needn't be nearer the real one than the gap without.", "r²SCAN+rVV10 can choose the wrong magnetic order, or give one to a crystal that really has none."], "caution": "Some of these results are doubtful; see the notes after them.", "structure": {"cell": {"a": 8.383, "b": 8.68, "c": 4.31}, "sites": [["Pu", "2a", 0, 0, 0], ["Br", "4h", 0.2192, 0, 0.5], ["Cl", "4i", 0, 0.2877, 0]], "relaxed_in": "r²SCAN+rVV10", "starting_structure": "a calculated one from the Open Quantum Materials Database"}, "values": {"sites": {"Pu": {"Vzz_1e21_V_per_m2": null}, "Br": {"Vzz_1e21_V_per_m2": -16.9, "asymmetry": 0.17, "isotope": "79Br", "quadrupole_coupling_size_MHz": 126, "highest_NQR_line_MHz": 63.3}, "Cl": {"Vzz_1e21_V_per_m2": 4.16, "asymmetry": 0.85, "Vzz_axis": "along b (towards a neighbouring Pu)", "isotope": "35Cl", "quadrupole_coupling_size_MHz": 8.22, "highest_NQR_line_MHz": 4.58}}}, "ground_state": {"method": "r²SCAN+rVV10", "program": "dft", "energy_above_hull_meV_per_atom": 64, "magnetic_order": "ferromagnetic", "kind_of_order_is_decided_in_this_method": false}, "notes_on_the_results": {"notes": ["In 10²¹ V/m², Vzz comes out as −35.9 (asymmetry 0.94) at Pu. That isn't given as a value, since the f shell may be partly filled, and this calculation can't be relied on for which of its orbitals are filled.", "By Löwdin's projections, Cl's p orbital along the axis of Vzz holds 1.70 electrons, and the two across it 1.78 each on average. These counts move charge from anions to cations, so they compare only between sites with like neighbours, and to about 0.03 electron. In our tests an imbalance of under 0.2 electron followed the gradient poorly.", "Where the asymmetry is near 1, Vzz's sign and axis say little.", "The remaining notes are on the crystal's structure and ground state.", "The crystal's relaxation began in space group Immm with 10 atoms in the primitive cell, and ended within 0.03 Å of the higher symmetry of space group Cmmm.", "The ground state's moments on plutonium are the spins alone, without the orbital moments that spin–orbit coupling brings. The real moments on plutonium, and their order, may be quite different, or they may vanish.", "The magnetic order is undecided, since the lowest states are too close to rank with confidence.", "The gap depends on the order: in r²SCAN+rVV10 and on the same k-points, another state, with opposed spins and no net moment, has a gap that is 0.09 eV wider."]}, "run_times": {"this_property": ["r²SCAN+rVV10 single point with electric field gradients (10 atoms, 216 k-points, spin-polarised): 27 s on 16 vCPUs (AMD EPYC).", "r²SCAN+rVV10 single point (10 atoms, 216 k-points, spin-polarised): 23 s on 16 vCPUs (AMD EPYC).", "Together these used 13 vCPU-minutes."]}}